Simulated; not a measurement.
{"material": "amorphous P₀.₈Hf₀.₂O₂.₄ on InSb", "family": "amorphous insulators on silicon, germanium and other cubic channels", "design": {"channel": "InSb", "host": "P", "guest": "Hf", "share": 0.2, "nitrogen": 0}, "what": "one periodic stack of amorphous P₀.₈Hf₀.₂O₂.₄ and InSb(001), with two interfaces", "formula": "Hf11In48O144P44Sb40", "method": "A stack is periodic, with two abrupt interfaces on InSb(001), and has no native oxide, interlayer, hydrogen or fixed charge. Both of the channel's faces end in In. The insulator has just enough extra anions to take the electrons of the faces' cut bonds. The insulator was melted and quenched between the faces by the learned potential PET-MAD, with every mass set to 25 u, under restraints that keep the channel whole, its back bonds free of anions, the anions apart and the film unpolarised. Then r²SCAN relaxed it for up to about eight steps at one k-point, with the channel's inner planes held, and lined up the two sides by the potentials at their atoms. The insulator's edges are medians over 6 cells of the glass alone, which PET-MAD quenched and r²SCAN relaxed. They are from PBE0 with 1/ε∞ of exact exchange, in one snapshot of PET-MAD's zero-point and 300 K vibrations. The channel's edges are HSE06's at r²SCAN's lattice, with the valence edge raised as spin–orbit coupling raises r²SCAN's. The code is our DFT code, but for the channel's lattice and spin–orbit shift and the glass's ε∞, which are VASP's.", "check_against_measurements": {"summary": "This method failed its check, against internal photoemission from one group on 12 channels and photoemission from seven groups on silicon. Between channels, a change in the insulator's conduction edge over the channel's valence edge was 0.68 eV off (root mean square), where 0.5 was allowed and predicting no change gives 0.70. A change of insulator was 0.69 eV off for electrons, against 0.64, and 0.87 for holes, against 0.92. Without silica, both were about twice as far off as predicting no change. Against internal photoemission, the conduction edges of insulators other than silica lay 0.5 eV too low on silicon, on average, and 0.5 eV too high on germanium. Barriers for holes were 0.7 eV too high on average, and Al₂O₃'s and HfO₂'s on silicon 0.9 to 2.3 eV too high. Nine of the alloy channels weren't compared, SiGe among them. The channel's gap, which the barrier for electrons subtracts, is unchecked, as are the density, the permittivity and the bonds.", "properties": {}}, "caveats": ["The potential feels no long-range field, and it sets where the ions near the interface end up, and so the interface's dipole. Melting eight pairs again in r²SCAN moved their mean barriers by up to 0.7 eV, and the standard errors leave that out.", "A stack has a gap if r²SCAN gives it over 0.3 eV at its one k-point. The others are averaged in, and the mean is unsound if they are the majority.", "By our own rule, a cell is partly crystallised if its cations' strongest Bragg peak is over half a perfect crystal's. Glassy ones have 0.15 to 0.4 of it, and some lie between.", "The hybrid's gaps of these glasses can miss those of real films by about 2 eV either way. Silica's is 9.9 eV against a measured 8.9 (Afanas'ev and Stesmans, 2000)."], "caution": "Some of these results are doubtful; see the notes after them.", "this_stack": {"electron_barrier_ev": null, "hole_barrier_ev": null, "r2scan_gap_at_one_k_point_ev": 0.1}, "mean_of_all_stacks": {"electron_barrier_ev": null, "hole_barrier_ev": null, "percent_with_a_gap": 0.0}, "partly_crystallised": false, "strongest_bragg_peak_of_the_cations": 0.183, "mean_atom_of_the_channel_faces": {"bonds_to_insulator_anions": 2.875, "bonds_to_insulator_cations": 0.25, "bonds_along_the_face": 0.0, "share_with_under_four_bonds": 0.0}, "largest_force_left_ev_angstrom": 0.314, "quench_ps": 14.4, "structure_from_learned_potential": {"lattice_angstrom": [[13.113, 0.0, 0.0], [0.0, 13.113, 0.0], [0.0, 0.0, 37.055]], "sites_fractional": [["In", 0.0067, 0.0183, 0.4271], ["In", 0.2693, 0.2598, 0.4472], ["In", 0.0182, 0.4973, 0.4317], ["In", 0.2243, 0.7401, 0.4533], ["In", 0.5202, 0.0098, 0.4198], ["In", 0.7291, 0.2587, 0.4505], ["In", 0.4736, 0.5137, 0.4421], ["In", 0.7876, 0.6998, 0.4556], ["Sb", 0.1377, 0.3585, 0.395], ["Sb", 0.3599, 0.1256, 0.393], ["Sb", 0.1365, 0.8728, 0.3964], ["Sb", 0.366, 0.6521, 0.3979], ["Sb", 0.6096, 0.3824, 0.4006], ["Sb", 0.8549, 0.1403, 0.3975], ["Sb", 0.6554, 0.8609, 0.3971], ["Sb", 0.8827, 0.6259, 0.3934], ["In", 0.9947, 0.2445, 0.3537], ["In", 0.2468, 0.996, 0.3505], ["In", 0.0065, 0.7586, 0.3527], ["In", 0.2574, 0.5063, 0.3553], ["In", 0.4966, 0.2523, 0.3546], ["In", 0.7519, 0.0011, 0.3527], ["In", 0.509, 0.7588, 0.3545], ["In", 0.7424, 0.4958, 0.3555], ["Sb", 0.125, 0.125, 0.3096], ["Sb", 0.375, 0.375, 0.3096], ["Sb", 0.125, 0.625, 0.3096], ["Sb", 0.375, 0.875, 0.3096], ["Sb", 0.625, 0.125, 0.3096], ["Sb", 0.875, 0.375, 0.3096], ["Sb", 0.625, 0.625, 0.3096], ["Sb", 0.875, 0.875, 0.3096], ["In", 0.0, 0.0, 0.2654], ["In", 0.25, 0.25, 0.2654], ["In", 0.0, 0.5, 0.2654], ["In", 0.25, 0.75, 0.2654], ["In", 0.5, 0.0, 0.2654], ["In", 0.75, 0.25, 0.2654], ["In", 0.5, 0.5, 0.2654], ["In", 0.75, 0.75, 0.2654], ["Sb", 0.125, 0.375, 0.2212], ["Sb", 0.375, 0.125, 0.2212], ["Sb", 0.125, 0.875, 0.2212], ["Sb", 0.375, 0.625, 0.2212], ["Sb", 0.625, 0.375, 0.2212], ["Sb", 0.875, 0.125, 0.2212], ["Sb", 0.625, 0.875, 0.2212], ["Sb", 0.875, 0.625, 0.2212], ["In", 0.0, 0.25, 0.1769], ["In", 0.25, 0.0, 0.1769], ["In", 0.0, 0.75, 0.1769], ["In", 0.25, 0.5, 0.1769], ["In", 0.5, 0.25, 0.1769], ["In", 0.75, 0.0, 0.1769], ["In", 0.5, 0.75, 0.1769], ["In", 0.75, 0.5, 0.1769], ["Sb", 0.125, 0.125, 0.1327], ["Sb", 0.375, 0.375, 0.1327], ["Sb", 0.125, 0.625, 0.1327], ["Sb", 0.375, 0.875, 0.1327], ["Sb", 0.625, 0.125, 0.1327], ["Sb", 0.875, 0.375, 0.1327], ["Sb", 0.625, 0.625, 0.1327], ["Sb", 0.875, 0.875, 0.1327], ["In", 0.9972, 0.0063, 0.0867], ["In", 0.2569, 0.2406, 0.0873], ["In", 0.0038, 0.5012, 0.0847], ["In", 0.2515, 0.7489, 0.0889], ["In", 0.5051, 0.9964, 0.0869], ["In", 0.7545, 0.2439, 0.0889], ["In", 0.4917, 0.5104, 0.0873], ["In", 0.7593, 0.7421, 0.0881], ["Sb", 0.1262, 0.3583, 0.0445], ["Sb", 0.377, 0.1119, 0.0412], ["Sb", 0.1386, 0.8861, 0.0466], ["Sb", 0.3484, 0.6123, 0.0429], ["Sb", 0.6334, 0.3821, 0.0499], ["Sb", 0.8574, 0.1108, 0.0425], ["Sb", 0.6372, 0.8716, 0.0429], ["Sb", 0.8646, 0.6118, 0.0432], ["In", 0.9531, 0.2693, 0.0034], ["In", 0.26, 0.9779, 0.9882], ["In", 0.012, 0.7481, 0.0109], ["In", 0.2546, 0.4355, 0.9893], ["In", 0.5131, 0.251, 0.0064], ["In", 0.7336, 0.9849, 0.9835], ["In", 0.5065, 0.7229, 0.0107], ["In", 0.7473, 0.4487, 0.9872], ["O", 0.7892, 0.3588, 0.6479], ["O", 0.3798, 0.0989, 0.5645], ["O", 0.2552, 0.5882, 0.6358], ["O", 0.3217, 0.2803, 0.5614], ["P", 0.4236, 0.2276, 0.7884], ["O", 0.602, 0.1494, 0.6551], ["O", 0.4597, 0.2071, 0.6953], ["P", 0.846, 0.5113, 0.8376], ["P", 0.0232, 0.1622, 0.9251], ["O", 0.8491, 0.4118, 0.7103], ["O", 0.6002, 0.4202, 0.9576], ["O", 0.1043, 0.366, 0.8503], ["O", 0.268, 0.4622, 0.7012], ["P", 0.5769, 0.8598, 0.7454], ["O", 0.9521, 0.9115, 0.4638], ["P", 0.8574, 0.2015, 0.8283], ["P", 0.6181, 0.3054, 0.786], ["P", 0.5485, 0.6574, 0.9256], ["O", 0.4162, 0.0471, 0.9298], ["O", 0.7894, 0.2246, 0.8595], ["O", 0.1437, 0.2221, 0.7485], ["O", 0.4859, 0.8035, 0.6706], ["O", 0.0745, 0.7606, 0.4736], ["O", 0.3036, 0.8548, 0.482], ["O", 0.5383, 0.9694, 0.7545], ["O", 0.6889, 0.3779, 0.7682], ["O", 0.9903, 0.2559, 0.4945], ["O", 0.487, 0.7064, 0.8931], ["O", 0.794, 0.2896, 0.9718], ["O", 0.4807, 0.5621, 0.9358], ["O", 0.51, 0.5434, 0.7014], ["O", 0.0747, 0.0238, 0.5974], ["P", 0.7064, 0.4305, 0.6262], ["O", 0.4198, 0.9302, 0.5293], ["P", 0.0255, 0.1737, 0.7433], ["O", 0.6485, 0.7975, 0.8802], ["O", 0.4898, 0.838, 0.8417], ["O", 0.8213, 0.2509, 0.7938], ["P", 0.9387, 0.4642, 0.9495], ["O", 0.6533, 0.3687, 0.5998], ["O", 0.689, 0.0298, 0.7784], ["P", 0.1077, 0.6032, 0.9695], ["O", 0.6018, 0.2889, 0.486], ["P", 0.1401, 0.1022, 0.6166], ["Hf", 0.3333, 0.133, 0.6741], ["O", 0.044, 0.1506, 0.6964], ["O", 0.6244, 0.9612, 0.6488], ["O", 0.4924, 0.135, 0.506], ["P", 0.6314, 0.7997, 0.5669], ["Hf", 0.9209, 0.5508, 0.6064], ["O", 0.7493, 0.9124, 0.8241], ["O", 0.5497, 0.0619, 0.5995], ["O", 0.5012, 0.3148, 0.7736], ["P", 0.8756, 0.8161, 0.9387], ["O", 0.4795, 0.7969, 0.7385], ["O", 0.6182, 0.3063, 0.8273], ["O", 0.4131, 0.2263, 0.8271], ["O", 0.7857, 0.1549, 0.4891], ["O", 0.4233, 0.2658, 0.4638], ["O", 0.032, 0.0407, 0.9218], ["P", 0.2692, 0.3836, 0.6702], ["O", 0.2299, 0.0871, 0.7896], ["O", 0.0283, 0.1878, 0.9648], ["P", 0.9849, 0.8223, 0.4879], ["O", 0.5348, 0.5916, 0.4901], ["O", 0.4624, 0.7634, 0.4979], ["Hf", 0.9203, 0.3301, 0.539], ["Hf", 0.639, 0.2136, 0.871], ["O", 0.1095, 0.7176, 0.9634], ["O", 0.4191, 0.4304, 0.9798], ["O", 0.0588, 0.0973, 0.5244], ["O", 0.1716, 0.415, 0.6446], ["O", 0.9313, 0.426, 0.9902], ["O", 0.8281, 0.5035, 0.9424], ["O", 0.8274, 0.2149, 0.5525], ["P", 0.7333, 0.0263, 0.8177], ["O", 0.8501, 0.7467, 0.9063], ["O", 0.7408, 0.5162, 0.8556], ["O", 0.8039, 0.3843, 0.5073], ["O", 0.8982, 0.7009, 0.5958], ["O", 0.6388, 0.2883, 0.7009], ["P", 0.2299, 0.2102, 0.9366], ["O", 0.4937, 0.8938, 0.9059], ["O", 0.1977, 0.5435, 0.9538], ["O", 0.3211, 0.1938, 0.907], ["O", 0.8416, 0.0796, 0.8199], ["O", 0.9177, 0.4586, 0.5671], ["O", 0.8263, 0.3944, 0.4415], ["Hf", 0.6341, 0.8089, 0.6592], ["O", 0.9933, 0.381, 0.793], ["O", 0.6597, 0.0749, 0.8437], ["P", 0.0451, 0.9482, 0.9487], ["O", 0.0943, 0.5846, 0.0099], ["O", 0.7943, 0.8977, 0.9416], ["O", 0.8891, 0.7573, 0.9731], ["O", 0.2882, 0.626, 0.4902], ["O", 0.9086, 0.4129, 0.8513], ["O", 0.8925, 0.126, 0.6519], ["O", 0.6474, 0.656, 0.6706], ["O", 0.0767, 0.559, 0.613], ["P", 0.7256, 0.2041, 0.9571], ["P", 0.8816, 0.3915, 0.6721], ["O", 0.7412, 0.7245, 0.8221], ["P", 0.3272, 0.1834, 0.5844], ["O", 0.5536, 0.7346, 0.9555], ["O", 0.9843, 0.39, 0.9248], ["O", 0.764, 0.551, 0.4759], ["O", 0.447, 0.0351, 0.6562], ["O", 0.5566, 0.5641, 0.9979], ["P", 0.8356, 0.7983, 0.5988], ["Hf", 0.5231, 0.04, 0.5472], ["O", 0.8482, 0.035, 0.536], ["O", 0.7796, 0.8082, 0.6342], ["O", 0.2381, 0.3166, 0.9504], ["O", 0.5729, 0.1472, 0.4449], ["O", 0.8375, 0.4982, 0.7964], ["P", 0.5629, 0.6987, 0.5003], ["O", 0.4904, 0.5856, 0.6391], ["O", 0.638, 0.4687, 0.6591], ["O", 0.8196, 0.8243, 0.7675], ["O", 0.1824, 0.2395, 0.5002], ["O", 0.3615, 0.1996, 0.6224], ["O", 0.2112, 0.0636, 0.6451], ["O", 0.8911, 0.7542, 0.4935], ["O", 0.6478, 0.7469, 0.4787], ["Hf", 0.1956, 0.3593, 0.5461], ["O", 0.3643, 0.4138, 0.6493], ["O", 0.9476, 0.4865, 0.4823], ["O", 0.3294, 0.2411, 0.7635], ["P", 0.1817, 0.5132, 0.6188], ["O", 0.3415, 0.8967, 0.7028], ["O", 0.0635, 0.3154, 0.5584], ["O", 0.1364, 0.1952, 0.9108], ["O", 0.0932, 0.1269, 0.4581], ["Hf", 0.7559, 0.6704, 0.8749], ["O", 0.6073, 0.899, 0.5489], ["O", 0.9827, 0.8645, 0.926], ["O", 0.6794, 0.2431, 0.9205], ["O", 0.9422, 0.1948, 0.9012], ["P", 0.5209, 0.2104, 0.4761], ["P", 0.7776, 0.1291, 0.5292], ["O", 0.476, 0.9296, 0.4656], ["O", 0.0046, 0.5675, 0.9498], ["O", 0.2547, 0.2722, 0.6787], ["P", 0.7447, 0.8112, 0.7959], ["O", 0.2737, 0.1042, 0.7223], ["Hf", 0.3684, 0.5634, 0.6751], ["O", 0.6428, 0.1939, 0.7733], ["O", 0.6409, 0.1768, 0.9838], ["O", 0.9694, 0.2314, 0.8339], ["P", 0.479, 0.9488, 0.9432], ["O", 0.3524, 0.7004, 0.7], ["P", 0.4297, 0.1638, 0.921], ["O", 0.591, 0.7838, 0.6042], ["P", 0.5729, 0.5667, 0.6678], ["Hf", 0.9794, 0.9873, 0.5549], ["P", 0.5753, 0.2009, 0.6929], ["O", 0.4005, 0.8979, 0.9673], ["O", 0.7515, 0.7852, 0.5669], ["O", 0.2046, 0.1564, 0.5861], ["O", 0.0167, 0.8697, 0.5252], ["O", 0.1879, 0.4612, 0.5058], ["O", 0.2406, 0.1261, 0.9638], ["O", 0.6052, 0.1018, 0.7187], ["O", 0.932, 0.4843, 0.6561], ["O", 0.9954, 0.9612, 0.9845], ["O", 0.8946, 0.6099, 0.8506], ["O", 0.5934, 0.7065, 0.5423], ["P", 0.534, 0.8124, 0.8765], ["O", 0.6481, 0.8551, 0.7135], ["O", 0.6699, 0.1018, 0.5405], ["P", 0.4045, 0.8054, 0.7011], ["O", 0.4769, 0.122, 0.7733], ["O", 0.9625, 0.3041, 0.6671], ["O", 0.4575, 0.2273, 0.9525], ["O", 0.0679, 0.1886, 0.6316], ["P", 0.0064, 0.3566, 0.8331], ["O", 0.7836, 0.1056, 0.9499], ["O", 0.1582, 0.923, 0.9484], ["P", 0.5149, 0.49, 0.9699], ["P", 0.2389, 0.152, 0.7582], ["P", 0.5522, 0.0472, 0.6399], ["P", 0.9814, 0.1835, 0.6634], ["P", 0.5868, 0.0863, 0.7601], ["P", 0.4121, 0.8756, 0.4935], ["P", 0.0781, 0.1783, 0.495], ["O", 0.9567, 0.2685, 0.7389], ["Hf", 0.8598, 0.3737, 0.764], ["O", 0.6284, 0.817, 0.7802], ["O", 0.6501, 0.6182, 0.9121], ["O", 0.8992, 0.8903, 0.5889], ["O", 0.5791, 0.9799, 0.9583], ["O", 0.3238, 0.454, 0.4602], ["O", 0.1616, 0.5624, 0.4487], ["O", 0.7675, 0.5243, 0.6143], ["P", 0.8334, 0.4578, 0.4768], ["O", 0.5024, 0.1687, 0.8893], ["O", 0.2194, 0.4703, 0.5826], ["P", 0.2421, 0.5264, 0.4771]]}, "structure_after_r2scan": {"lattice_angstrom": [[13.113, 0.0, 0.0], [0.0, 13.113, 0.0], [0.0, 0.0, 37.055]], "sites_fractional": [["In", 0.9977, 0.0134, 0.428], ["In", 0.2539, 0.2286, 0.4449], ["In", 0.02, 0.4913, 0.4321], ["In", 0.2273, 0.7505, 0.4533], ["In", 0.5222, 0.0092, 0.43], ["In", 0.702, 0.26, 0.4559], ["In", 0.4739, 0.5184, 0.4423], ["In", 0.7925, 0.7029, 0.4554], ["Sb", 0.1418, 0.3547, 0.3957], ["Sb", 0.3675, 0.1134, 0.394], ["Sb", 0.1351, 0.8764, 0.3974], ["Sb", 0.369, 0.6569, 0.3976], ["Sb", 0.6125, 0.3874, 0.4021], ["Sb", 0.8525, 0.1456, 0.4006], ["Sb", 0.655, 0.8654, 0.4012], ["Sb", 0.8936, 0.6313, 0.394], ["In", 0.9935, 0.2437, 0.3546], ["In", 0.2459, 0.995, 0.3502], ["In", 0.0107, 0.7627, 0.3518], ["In", 0.2594, 0.5076, 0.356], ["In", 0.4985, 0.2527, 0.3556], ["In", 0.7544, 0.0043, 0.3544], ["In", 0.5128, 0.7633, 0.3548], ["In", 0.751, 0.5013, 0.3565], ["Sb", 0.125, 0.125, 0.3096], ["Sb", 0.375, 0.375, 0.3096], ["Sb", 0.125, 0.625, 0.3096], ["Sb", 0.375, 0.875, 0.3096], ["Sb", 0.625, 0.125, 0.3096], ["Sb", 0.875, 0.375, 0.3096], ["Sb", 0.625, 0.625, 0.3096], ["Sb", 0.875, 0.875, 0.3096], ["In", 0.0, 0.0, 0.2654], ["In", 0.25, 0.25, 0.2654], ["In", 0.0, 0.5, 0.2654], ["In", 0.25, 0.75, 0.2654], ["In", 0.5, 0.0, 0.2654], ["In", 0.75, 0.25, 0.2654], ["In", 0.5, 0.5, 0.2654], ["In", 0.75, 0.75, 0.2654], ["Sb", 0.125, 0.375, 0.2212], ["Sb", 0.375, 0.125, 0.2212], ["Sb", 0.125, 0.875, 0.2212], ["Sb", 0.375, 0.625, 0.2212], ["Sb", 0.625, 0.375, 0.2212], ["Sb", 0.875, 0.125, 0.2212], ["Sb", 0.625, 0.875, 0.2212], ["Sb", 0.875, 0.625, 0.2212], ["In", 0.0, 0.25, 0.1769], ["In", 0.25, 0.0, 0.1769], ["In", 0.0, 0.75, 0.1769], ["In", 0.25, 0.5, 0.1769], ["In", 0.5, 0.25, 0.1769], ["In", 0.75, 0.0, 0.1769], ["In", 0.5, 0.75, 0.1769], ["In", 0.75, 0.5, 0.1769], ["Sb", 0.125, 0.125, 0.1327], ["Sb", 0.375, 0.375, 0.1327], ["Sb", 0.125, 0.625, 0.1327], ["Sb", 0.375, 0.875, 0.1327], ["Sb", 0.625, 0.125, 0.1327], ["Sb", 0.875, 0.375, 0.1327], ["Sb", 0.625, 0.625, 0.1327], ["Sb", 0.875, 0.875, 0.1327], ["In", 0.9939, 0.0116, 0.0873], ["In", 0.2621, 0.2348, 0.0887], ["In", 0.0029, 0.5105, 0.0807], ["In", 0.2512, 0.7486, 0.0893], ["In", 0.5017, 0.9987, 0.0868], ["In", 0.76, 0.2394, 0.0899], ["In", 0.4905, 0.5098, 0.0878], ["In", 0.7517, 0.7503, 0.0896], ["Sb", 0.1191, 0.3435, 0.0469], ["Sb", 0.3623, 0.0985, 0.0404], ["Sb", 0.1256, 0.8786, 0.0475], ["Sb", 0.3377, 0.6008, 0.0437], ["Sb", 0.6203, 0.3659, 0.0515], ["Sb", 0.8512, 0.1045, 0.0413], ["Sb", 0.6238, 0.8628, 0.0399], ["Sb", 0.8467, 0.6156, 0.0431], ["In", 0.9562, 0.2594, 0.0019], ["In", 0.2327, 0.9572, 0.9866], ["In", 0.9721, 0.7675, 0.0101], ["In", 0.2384, 0.4091, 0.9893], ["In", 0.4979, 0.2343, 0.0063], ["In", 0.7059, 0.9598, 0.9778], ["In", 0.4969, 0.7038, 0.0105], ["In", 0.7238, 0.422, 0.9889], ["O", 0.7715, 0.3614, 0.6462], ["O", 0.3652, 0.0868, 0.5667], ["O", 0.2374, 0.5827, 0.633], ["O", 0.312, 0.2729, 0.5592], ["P", 0.3949, 0.2136, 0.7868], ["O", 0.591, 0.1471, 0.6546], ["O", 0.4483, 0.2061, 0.6947], ["P", 0.8231, 0.4931, 0.8347], ["P", 1.0, 0.1394, 0.9264], ["O", 0.8355, 0.4078, 0.7086], ["O", 0.5803, 0.3934, 0.9579], ["O", 0.081, 0.3471, 0.8473], ["O", 0.252, 0.4625, 0.699], ["P", 0.5551, 0.8525, 0.7431], ["O", 0.9474, 0.9146, 0.4684], ["P", 0.8328, 0.1845, 0.827], ["P", 0.589, 0.2944, 0.7877], ["P", 0.5245, 0.6301, 0.9243], ["O", 0.3952, 0.0258, 0.9227], ["O", 0.7685, 0.2089, 0.8591], ["O", 0.1142, 0.2072, 0.7443], ["O", 0.4706, 0.8026, 0.668], ["O", 0.0803, 0.7714, 0.4764], ["O", 0.3213, 0.8715, 0.4762], ["O", 0.5141, 0.9617, 0.7518], ["O", 0.6613, 0.3633, 0.7689], ["O", 0.9806, 0.2396, 0.4912], ["O", 0.4593, 0.674, 0.892], ["O", 0.7753, 0.2696, 0.9722], ["O", 0.4592, 0.5342, 0.9362], ["O", 0.4911, 0.5421, 0.6994], ["O", 0.0604, 0.0213, 0.5983], ["P", 0.6915, 0.4358, 0.6239], ["O", 0.4061, 0.9076, 0.5379], ["P", 0.9983, 0.1534, 0.7371], ["O", 0.616, 0.772, 0.8795], ["O", 0.4576, 0.8021, 0.8394], ["O", 0.7958, 0.2343, 0.7929], ["P", 0.9258, 0.4494, 0.9651], ["O", 0.6416, 0.3776, 0.5959], ["O", 0.6613, 0.0175, 0.7787], ["P", 0.0935, 0.5909, 0.9829], ["O", 0.574, 0.305, 0.4906], ["P", 0.1269, 0.1017, 0.6152], ["Hf", 0.3217, 0.1325, 0.672], ["O", 0.0163, 0.1401, 0.6912], ["O", 0.6124, 0.9599, 0.6496], ["O", 0.4712, 0.1519, 0.5134], ["P", 0.6239, 0.7993, 0.5668], ["Hf", 0.9072, 0.5468, 0.6036], ["O", 0.7209, 0.8973, 0.8239], ["O", 0.5418, 0.0576, 0.5982], ["O", 0.4732, 0.3043, 0.7746], ["P", 0.8489, 0.7951, 0.9329], ["O", 0.4582, 0.7902, 0.7353], ["O", 0.5913, 0.2979, 0.829], ["O", 0.3852, 0.2048, 0.8255], ["O", 0.7652, 0.142, 0.4867], ["O", 0.3968, 0.2677, 0.4677], ["O", 0.9895, 0.0185, 0.9192], ["P", 0.2567, 0.3815, 0.6688], ["O", 0.2018, 0.0741, 0.7853], ["O", 0.0106, 0.1473, 0.967], ["P", 0.9852, 0.8229, 0.4904], ["O", 0.5366, 0.5941, 0.4901], ["O", 0.4688, 0.7694, 0.4937], ["Hf", 0.9116, 0.3389, 0.5307], ["Hf", 0.6179, 0.2006, 0.8713], ["O", 0.0897, 0.7048, 0.976], ["O", 0.4027, 0.4056, 0.9822], ["O", 0.0514, 0.0904, 0.5252], ["O", 0.1602, 0.408, 0.6426], ["O", 0.8955, 0.4198, 0.0053], ["O", 0.8228, 0.4759, 0.9477], ["O", 0.8152, 0.2235, 0.546], ["P", 0.7061, 0.0118, 0.8176], ["O", 0.8221, 0.723, 0.9017], ["O", 0.7179, 0.4933, 0.853], ["O", 0.7865, 0.3662, 0.4927], ["O", 0.8913, 0.6996, 0.5973], ["O", 0.6303, 0.2815, 0.7016], ["P", 0.2095, 0.1878, 0.9362], ["O", 0.4555, 0.8602, 0.9039], ["O", 0.182, 0.5377, 0.9635], ["O", 0.2985, 0.1763, 0.9061], ["O", 0.8159, 0.0628, 0.8195], ["O", 0.8893, 0.4517, 0.5657], ["O", 0.8533, 0.424, 0.4322], ["Hf", 0.6217, 0.8067, 0.6577], ["O", 0.9675, 0.3574, 0.7898], ["O", 0.6357, 0.0611, 0.8447], ["P", 0.0173, 0.9232, 0.9435], ["O", 0.0883, 0.5645, 0.0226], ["O", 0.7732, 0.8821, 0.9341], ["O", 0.8585, 0.7397, 0.9682], ["O", 0.2765, 0.6399, 0.4929], ["O", 0.8888, 0.3968, 0.849], ["O", 0.8735, 0.129, 0.6428], ["O", 0.63, 0.6538, 0.6702], ["O", 0.0631, 0.5439, 0.6081], ["P", 0.7089, 0.1831, 0.9579], ["P", 0.8654, 0.3909, 0.6698], ["O", 0.7079, 0.7091, 0.82], ["P", 0.3148, 0.1783, 0.5828], ["O", 0.5303, 0.7092, 0.9536], ["O", 0.9907, 0.3629, 0.9518], ["O", 0.7738, 0.5525, 0.4763], ["O", 0.4358, 0.0351, 0.6547], ["O", 0.5412, 0.5411, 0.9972], ["P", 0.8262, 0.7957, 0.5996], ["Hf", 0.5109, 0.036, 0.5452], ["O", 0.837, 0.0386, 0.5374], ["O", 0.7686, 0.8036, 0.635], ["O", 0.2116, 0.2953, 0.9492], ["O", 0.5557, 0.1563, 0.4524], ["O", 0.8157, 0.4783, 0.7937], ["P", 0.5656, 0.7004, 0.5001], ["O", 0.4736, 0.5868, 0.637], ["O", 0.619, 0.4676, 0.6568], ["O", 0.7944, 0.8094, 0.7677], ["O", 0.1726, 0.2325, 0.5007], ["O", 0.3453, 0.1996, 0.6213], ["O", 0.1963, 0.0659, 0.6447], ["O", 0.8964, 0.7479, 0.4947], ["O", 0.657, 0.7472, 0.4822], ["Hf", 0.189, 0.3551, 0.541], ["O", 0.3532, 0.4108, 0.6486], ["O", 0.9446, 0.4605, 0.4892], ["O", 0.2998, 0.2327, 0.7628], ["P", 0.1696, 0.5032, 0.6151], ["O", 0.3253, 0.897, 0.6999], ["O", 0.0514, 0.3258, 0.5524], ["O", 0.1153, 0.1629, 0.9117], ["O", 0.0977, 0.1132, 0.4591], ["Hf", 0.7247, 0.6493, 0.8713], ["O", 0.606, 0.8997, 0.5491], ["O", 0.9604, 0.8366, 0.9206], ["O", 0.6594, 0.2175, 0.9212], ["O", 0.9247, 0.1938, 0.9053], ["P", 0.4969, 0.2226, 0.4817], ["P", 0.7644, 0.1294, 0.5277], ["O", 0.4941, 0.9605, 0.4848], ["O", 0.988, 0.5526, 0.9644], ["O", 0.2438, 0.2715, 0.6793], ["P", 0.716, 0.7981, 0.7948], ["O", 0.2549, 0.0985, 0.7191], ["Hf", 0.3501, 0.5637, 0.6721], ["O", 0.6123, 0.1801, 0.7775], ["O", 0.6245, 0.1543, 0.9849], ["O", 0.9453, 0.2122, 0.833], ["P", 0.4514, 0.9277, 0.9387], ["O", 0.3316, 0.7013, 0.6957], ["P", 0.408, 0.1445, 0.9188], ["O", 0.5801, 0.7844, 0.6039], ["P", 0.5549, 0.5659, 0.6659], ["Hf", 0.9665, 0.9859, 0.5554], ["P", 0.5638, 0.197, 0.6924], ["O", 0.3755, 0.8866, 0.9658], ["O", 0.7429, 0.779, 0.5681], ["O", 0.1908, 0.1541, 0.5847], ["O", 0.0102, 0.8659, 0.5291], ["O", 0.1883, 0.4662, 0.5051], ["O", 0.2275, 0.1076, 0.9646], ["O", 0.5902, 0.0976, 0.7189], ["O", 0.9187, 0.4824, 0.6542], ["O", 0.9678, 0.9234, 0.9802], ["O", 0.8676, 0.5936, 0.8471], ["O", 0.5829, 0.7071, 0.543], ["P", 0.5009, 0.7815, 0.8747], ["O", 0.6312, 0.8488, 0.7129], ["O", 0.6575, 0.1035, 0.5408], ["P", 0.3866, 0.8047, 0.6971], ["O", 0.4478, 0.1123, 0.7689], ["O", 0.9435, 0.3007, 0.6654], ["O", 0.4374, 0.1979, 0.9523], ["O", 0.055, 0.1909, 0.6292], ["P", 0.9832, 0.3368, 0.83], ["O", 0.7685, 0.085, 0.9511], ["O", 0.1315, 0.9105, 0.9434], ["P", 0.4969, 0.4654, 0.9703], ["P", 0.2124, 0.1412, 0.7545], ["P", 0.5417, 0.0452, 0.6384], ["P", 0.9611, 0.1822, 0.6575], ["P", 0.561, 0.0773, 0.759], ["P", 0.4168, 0.8796, 0.4985], ["P", 0.0713, 0.1679, 0.4948], ["O", 0.9242, 0.2453, 0.7361], ["Hf", 0.8328, 0.3548, 0.7608], ["O", 0.601, 0.8096, 0.779], ["O", 0.6264, 0.5916, 0.9103], ["O", 0.8864, 0.89, 0.5905], ["O", 0.5556, 0.9553, 0.9511], ["O", 0.328, 0.4737, 0.4617], ["O", 0.1586, 0.5685, 0.4491], ["O", 0.7538, 0.5317, 0.6156], ["P", 0.8354, 0.4559, 0.4711], ["O", 0.479, 0.1604, 0.8871], ["O", 0.2149, 0.4593, 0.5808], ["P", 0.2407, 0.538, 0.4774]]}, "definitions": "The barrier for holes is the channel's valence edge less the insulator's, and that for electrons is the insulator's conduction edge less the channel's. By our own rule, the glass's valence edge passes over one filled level for every 20 anions, which in oxides usually puts it 0.2 to 0.7 eV under the highest, and with nitrogen can put it further. Its conduction edge passes over up to as many empty levels that are spread over fewer than ten atoms.", "notes_on_the_results": {"caveats": ["The channel has next to no gap in this calculation, and any that the real one has would lower the barrier for electrons."], "why_null": "Most of this design's stacks have no gap, so charge can cross their interfaces and pin the line-up. The mean barriers are left null, as are those of each stack with no gap."}, "run_times": ["r²SCAN and HSE06 on the channel's crystal in our DFT code (8 atoms): 59 s on 16 vCPUs (AMD EPYC).", "melt, quench and vibrations of the glass with PET-MAD, 6 runs (102 atoms): 901 to 1,815 s each on 4 vCPUs (AMD EPYC, Intel Xeon).", "r²SCAN relaxation of the glass in our DFT code, 6 runs (102 atoms): 179 to 1,545 s each on 16 vCPUs (AMD EPYC, Intel Xeon).", "levels of the glass in our DFT code, once with HSE06 and twice with dielectric-dependent PBE0, 6 runs (102 atoms): 426 to 597 s each on 16 vCPUs (Intel Xeon).", "melt and quench of the insulator on the channel with PET-MAD, 10 runs (287 atoms): 837 to 1,986 s each on 16 vCPUs (AMD EPYC, Intel Xeon).", "r²SCAN relaxation of the stack in our DFT code, 10 runs (287 atoms): 647 to 1,644 s each on 16 vCPUs (AMD EPYC, Intel Xeon)."]}